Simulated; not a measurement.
{"formula": "LaYCuZn", "space_group": "P4mm", "property": "optical response and colour of a metal", "method": {"name": "r²SCAN", "program": "dft", "known_error": "In our tests on 21 metals, its reflectance near 633 nm missed the measured one by 4 percentage points in the median, but by 19 to 28 in copper, TiN and AuAl₂, and in an earlier test by 38 in VN."}, "notes": ["The spectrum is that of independent particles, without local fields or spin–orbit coupling. The free electrons' damping isn't calculated, but taken as 0.1 eV. The transitions between bands are smeared by 0.1 eV, and their lifetimes, which would smooth peaks and dips, are left out.", "A reflectance is a flat surface's at normal incidence, and the colour is that of its mirror reflection in daylight. They and ε are means over polarisations. The film is free-standing and has that mean ε, and the sunlight is AM1.5G. The sphere is far smaller than the wavelength, and a value for a range is a mean over photon energy. The dip is the lowest clear local minimum from 390 to 750 nm, and its place is only rough.", "r²SCAN puts the filled d bands of Cu too high, so any transitions from them begin too low, in a true metal by some tenths of an eV. These are the figures of the magnetic order that is given, and can change much with that order. The plasma energy and colour can be far off if the moments are false. r²SCAN misplaces the f levels of La, so the transitions from or to them are unreliable.", "The lowest plasmon is taken as the first energy at which ε₁ rises through zero with an ε₂ under 2, or under 5 if that zero is sharp. The strongest peak of energy loss can lie far higher. Over 8 eV ε₁ often grazes zero, so the plasmon can be many eV wide, and another zero could have counted. Its energy hasn't been tested against measurement."], "caution": "The crystal's structure or ground state is in some doubt; see the notes after the results.", "structure": {"cell": {"a": 3.58, "c": 7.312}, "sites": [["La", "1a", 0, 0, 0], ["Y", "1a", 0, 0, 0.4842], ["Cu", "1b", 0.5, 0.5, 0.2765], ["Zn", "1b", 0.5, 0.5, 0.7177]], "relaxed_in": "r²SCAN", "starting_structure": "a calculated one from the Alexandria database"}, "values": {"unscreened_plasma_energy_of_free_electrons_eV": 4.04, "least_unscreened_plasma_energy_over_polarisations_eV": 3.66, "polarisation_of_plasmon_and_onset": "across c", "lowest_plasmon_eV": 11.88, "interband_onset_eV": null, "reflectance_percent": {"450 nm": 57, "550 nm": 50, "633 nm": 51, "650 nm": 52}, "permittivity_at_633_nm": {"ε1": -2.0, "ε2": 14}, "dip_in_reflectance": {"wavelength_nm": 550, "reflectance_percent": 50}, "interband_ε2": {"0.5 eV": 67, "0.75 eV": 51, "1 eV": 34, "1.25 eV": 24, "1.5 eV": 17, "2 eV": 14, "3 eV": 9.1, "5 eV": 7.7}, "plasmonic_quality_−ε1/ε2_at_633_nm": 0.14, "colour_CIELAB": {"L*": 76, "a*": 2, "b*": -4, "C*": 4}, "sunlight_absorbed_by_an_opaque_piece_percent": 40, "daylight_through_a_10_nm_film_percent": 30, "width_of_hyperbolic_range_eV": 0.0, "absorption_of_a_small_sphere_in_water_um2_per_um3": {"400 to 700 nm": 21, "700 to 1350 nm": 6.5}, "mean_interband_ε2_from_800_to_2500_nm": 37}, "ground_state": {"method": "r²SCAN", "program": "dft", "energy_above_hull_meV_per_atom": 33, "magnetic_order": "ferromagnetic", "kind_of_order_is_decided_in_this_method": false}, "notes_on_the_results": {"notes": ["The free electrons' plasma energy is 4.04 eV (4.2 across c and 3.7 along c). The plasmon is given for light polarised across c, where the crystal conducts best. That polarisation's ε₁ first rises through zero at 4.15 eV, but with an ε₂ of 7.3 that is too damped to count as a plasmon. The lowest zero that is sharp, or has little loss, is the plasmon at 11.88 eV.", "Up to 8 eV, the mean ε₂ of the transitions between bands has a local peak of 9.5 at 4.8 eV. For light polarised across c, the ε₂ of the transitions between bands is already over 1 at 0.3 eV, the lowest energy that is looked at, so no onset is given. A clear window, in which it stays under 1 just above the plasmon, is looked for only where the plasmon lies under 5 eV.", "The absorption of a small sphere of it in water has no strong, clear peak between 0.5 and 5 eV, but rises to 70 μm² per μm³ by 5 eV. The sphere's plasmon needs ε₁ near −3.5 and a small ε₂.", "From 4.16 eV to 4.44 eV, ε₁ is negative for one polarisation and positive for another. But to count as hyperbolic it has to be larger in size than ε₂ in both, and no such range is 0.05 eV wide. Within that stretch it comes nearest at 4.32 eV, where ε is 0.54 + 8.1i across c and −1.8 + 6.8i along c.", "The remaining notes are on the crystal's structure and ground state.", "The magnetic order is undecided, since the lowest states are too close to rank with confidence. DFT often gives a metal weak moments that the real one lacks, so this one's may not be real."]}, "run_times": {"this_property": ["r²SCAN single point with independent-particle optics (4 atoms, 2,250 k-points, 72 bands, k·p interpolation between the k-points, spin-polarised): 3.5 min on 4 vCPUs (AMD EPYC)."]}}